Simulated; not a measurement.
{"title": "CH₃F breaking the Si–N back bond of (*NH)₃SiF, on α-cristobalite SiO₂(101) with 4.9 single silanols per nm²", "sort": "cleavage of a back bond", "process": "chemical etching, by neutral molecules or atoms in a vacuum, with no ions, light or solvent", "equation": "(*NH)₃SiF + CH₃F(g) → (*NH)₂SiF₂ + *NH(CH₃)", "notation": "A star marks an atom that is bound to the rest of the solid, a dot a dangling bond, and (g) one molecule or atom in the gas.", "surface": "α-cristobalite SiO₂(101) with 4.9 single silanols per nm². NH took the place of three of the O atoms that bind the reacting atom to the solid. On the reacting Si atom, F took the place of OH.", "molecules": ["CH₃F, fluoromethane"], "series": [{"series": "A molecule breaks one of a surface atom's bonds (the proton's relay: none; the surface: α-cristobalite SiO₂(101) with 4.9 single silanols per nm²; the site: 1; the bond: to *NH (a back bond); the atom's end groups: F; the atom's bonds to the solid: 3; the atom's replaced neighbours: 3 NH)", "what_changes": "the etchant", "here": "CH₃F"}, {"series": "A molecule breaks one of a surface atom's bonds (the etchant: CH₃F; the proton's relay: none; the surface: α-cristobalite SiO₂(101) with 4.9 single silanols per nm²; the site: 1; the atom's end groups: F; the atom's bonds to the solid: 3; the kind of bond: one to the solid)", "what_changes": "the atom's replaced neighbours, and where an atom has unlike bonds the one that breaks", "here": "3 NH, bond to *NH (a back bond)"}], "method": {"slab": "The slab was cut from the bulk crystal, with two sheets of tetrahedra. Its lowest layers are held at the bulk's places, and their cut bonds are capped with H. Its top was annealed with the learned potential PET-MAD-S 1.6, and r²SCAN+rVV10 then chose among several forms. For this record DFT relaxed all but the 40 held atoms of the slab's 114 (Si₃₂N₃H₁₈O₆₀F), in a periodic cell of 12.86 by 12.86 Å at 99° (1.63 nm²) that is 25 Å high.", "dft": "Plane-wave PAW DFT, with a cutoff of 570 eV (around which the plane waves fade out), the Γ point alone, Gaussian smearing of 0.01 eV and a dipole correction. Each gas is one molecule in a box, at the same cutoff. Structures were converged on r²SCAN+rVV10's own forces, to 0.03 eV/Å unless a doubt says otherwise, by our optimiser, in which a learned potential only chooses the next point. Each energy is then a single point with a search for lower electronic states, magnetic ones included. The values in HSE06-D3(BJ), rev-vdW-DF2, RPBE and ωB97M-V are such single points on r²SCAN+rVV10's structures, and not those methods' own minima or saddles. RPBE has no dispersion term, so can put a state that dispersion binds, as it does a large adsorbed molecule, far too high.", "search": "Paths were searched with the potential PET-MAD (PET-MAD-S 1.6, learned from r²SCAN without spin), with D3(BJ) added. From 3 choices of reacting atoms it relaxed 159 poses with the bonds half made, tried to climb from 11 of them to saddles, and drove the bonds from 16 other starts, and found 13 paths, repeats included. 5 of the lowest paths were then tried in DFT. The record gives one that runs downhill from the gas if there is one, and otherwise the lowest, preferring those without side reactions. Each saddle has a negative curvature in DFT, and was followed down on both sides. A lower path, or another reaction altogether, may exist. Any barrier between the gas and the path's start wasn't searched for in DFT. Beside those counts, a second search from 27 new starts, with another learned potential, offered DFT two further paths. The path that is given came from it. The lowest product was also sought by a second search, from new starts.", "clusters": "A value “on a cluster” is the slab's in ωB97M-V, plus the named method's less ωB97M-V's on CH11F2N3Si2, which is cut from each structure around the reacting atoms, with H on its 5 cut bonds. A gas is its own cluster. Those runs are the DFT code's, all-electron and scalar-relativistic, with the functionals in x2c-TZVPPall with added diffuse functions, and with no counterpoise correction. CCSD(T) is on restricted Hartree–Fock orbitals, with a frozen core and frozen natural orbitals, in x2c-TZVPPall, and MP2 adds the step to x2c-QZVPPall with diffuse functions, without extrapolating. Whatever the cluster leaves out, such as most of a molecule's binding by dispersion, stays the hybrid's. As a test of the cut, the change from r²SCAN+rVV10 to ωB97M-V in the barrier differs by 0.13 eV between cluster and slab, or 5% of that value.", "zero_point_terms": "They are harmonic, from the vibrations of 14 atoms at and around the reacting bonds, with all the others held.", "warnings": "The optimiser's points go through the program's interface for dynamics, which can warn of a trajectory's energy whenever the search jumps to an unrelated structure. A real change of electronic state at a given structure shows against its single point, and is then listed as a doubt."}, "known_errors": ["Where 17 saddles from the same search were set against experiments, mostly for small molecules on silicon and metals, r²SCAN+rVV10's energy from the gas was off by 0.38 eV on average (70% of their mean size), and too low in 16. Against seven measured activation energies of eliminations from silanes, halodisilanes and germanes in the gas, r²SCAN+rVV10 with zero-point terms was off by 0.18 eV on average (8%), and missed our mark on the changes between like reactions (0.28 eV off, or about 100% of their mean size). On those molecules ωB97M-V (7%) and CCSD(T) (5%) met our marks. The highest step of one atom's removal didn't predict the measured activation energies of eight whole etches of Si and SiO₂, and missed our mark. Three of those, all by halogens or their atoms, had a stage for which no path to a stable product was found, and the other five were off by 0.8 eV on average (about 80%).", "In a random 44 steps with a whole barrier, a harder search from another seed moved that by a mean 0.04 eV (3%), and lowered no highest saddle by over 0.05 eV, but in two it found only a barrier 0.3 or 0.5 eV (5 or 48%) higher. Of eight with a partial or stray path, it lowered one by 1.05 eV (75% of those barriers' mean). Of 11 with no barrier, it gave a saddle in one. ", "Energies are electronic ones, extrapolated to no smearing, with no zero-point, thermal or entropy terms and no spin–orbit coupling. They hold for this slab and coverage, and the slab's size wasn't varied for this case."], "reacting_bonds": {"mechanism_searched": "The reacting Si atom gains F, and the N atom from which it parts gains CH₃.", "site_and_mechanism": "directly", "bonds_to_form": ["Si81–F119", "N85–C115"], "bonds_to_break": ["F119–C115", "Si81–N85"]}, "outcome": "Two saddles were found on the path.", "values": [{"quantity": "barrier", "definition": "The energy of saddle 1 less that of the adsorbed complex. It's the path's largest rise from a minimum to a later saddle. The path itself starts 0.04 eV above the latter, and no barrier between those two was calculated.", "eV": {"r²SCAN+rVV10": 2.59, "CCSD(T) on a cluster": 2.87, "HSE06-D3(BJ)": 2.91, "rev-vdW-DF2": 2.48, "RPBE": 2.85, "ωB97M-V": 2.83}, "agreement": "The slab's 4 methods with dispersion span 0.43 eV, or 17% of r²SCAN+rVV10's value.", "zero_point_term_to_add_eV": {"r²SCAN+rVV10": -0.02}}, {"quantity": "saddle's energy from the gas", "definition": "The energy of saddle 1 less that of the reactants apart. It's negative where the saddle lies below the gas's level.", "eV": {"r²SCAN+rVV10": 2.2, "CCSD(T) on a cluster": 2.5, "HSE06-D3(BJ)": 2.56, "rev-vdW-DF2": 2.15, "RPBE": 2.85, "ωB97M-V": 2.45}, "agreement": "The slab's 4 methods with dispersion agree on the sign, and span 0.41 eV, or 19% of r²SCAN+rVV10's value. RPBE, without dispersion, has the same sign as r²SCAN+rVV10.", "zero_point_term_to_add_eV": {"r²SCAN+rVV10": 0.01}}, {"quantity": "reverse barrier", "definition": "The energy of saddle 1 less that of the path's end. It's the largest such rise on the way back from the path's end. Each method takes its own largest such value, among the sound states that it calculated, so in rev-vdW-DF2 and RPBE it's from intermediate 1 to saddle 1.", "eV": {"r²SCAN+rVV10": 2.82, "CCSD(T) on a cluster": 3.07, "HSE06-D3(BJ)": 3.02, "rev-vdW-DF2": 2.6, "RPBE": 2.62, "ωB97M-V": 3.02}, "agreement": "The slab's 4 methods with dispersion span 0.42 eV, or 15% of r²SCAN+rVV10's value.", "zero_point_term_to_add_eV": {"r²SCAN+rVV10": -0.11}}, {"quantity": "adsorption energy", "definition": "The energy of the adsorbed complex less that of the reactants apart. It's negative where the gas binds, before it reacts. Only places near the reacting sites were searched.", "eV": {"r²SCAN+rVV10": -0.39, "CCSD(T) on a cluster": -0.38, "HSE06-D3(BJ)": -0.35, "rev-vdW-DF2": -0.33, "RPBE": -0.01, "ωB97M-V": -0.38}, "agreement": "The slab's 4 methods with dispersion agree on the sign, and span 0.06 eV, or 15% of r²SCAN+rVV10's value.", "zero_point_term_to_add_eV": {"r²SCAN+rVV10": 0.04}}, {"quantity": "reaction energy", "definition": "The energy of the path's end less that of the reactants apart. It's negative where the step releases energy. The product is the minimum in which this path ends, and may not be the lowest.", "eV": {"r²SCAN+rVV10": -0.62, "CCSD(T) on a cluster": -0.58, "HSE06-D3(BJ)": -0.46, "rev-vdW-DF2": -0.41, "RPBE": 0.38, "ωB97M-V": -0.57}, "agreement": "The slab's 4 methods with dispersion agree on the sign, and span 0.21 eV, or 34% of r²SCAN+rVV10's value. RPBE, without dispersion, has the opposite sign to r²SCAN+rVV10.", "zero_point_term_to_add_eV": {"r²SCAN+rVV10": 0.12}}], "rate_constants": {"about": "log₁₀ of rates in s⁻¹ over one saddle at one site, by harmonic transition-state theory. Each takes its method's energies, and r²SCAN+rVV10's quantum vibrations of the atoms that the zero-point terms cover, with those under 50 cm⁻¹ raised to that. The spread is that of the methods with dispersion. It isn't the whole error, since tunnelling, other paths, anharmonic motion and the other atoms' entropy are left out. None is given where a barrier is too low for the theory, or from a molecule that the method binds by under 3kT. They haven't been checked against measurements, and aren't rates of growth or etching.", "tables": [{"of": "From the gas over saddle 1. It's for a free site and an ideal gas at 1 Torr, and holds while adsorbed molecules mostly desorb again. None is given where they would mostly fill the site.", "rates": [{"celsius": 25, "log10_per_second": {"r²SCAN+rVV10": -36.3, "CCSD(T) on a cluster": -41.3, "HSE06-D3(BJ)": -42.3, "rev-vdW-DF2": -35.5, "RPBE": -47.3, "ωB97M-V": -40.6}, "spread_in_decades": 6.8}, {"celsius": 250, "log10_per_second": {"r²SCAN+rVV10": -20.1, "CCSD(T) on a cluster": -23.0, "HSE06-D3(BJ)": -23.6, "rev-vdW-DF2": -19.7, "RPBE": -26.4, "ωB97M-V": -22.5}, "spread_in_decades": 3.9}, {"celsius": 600, "log10_per_second": {"r²SCAN+rVV10": -11.3, "CCSD(T) on a cluster": -13.0, "HSE06-D3(BJ)": -13.3, "rev-vdW-DF2": -11.0, "RPBE": -15.0, "ωB97M-V": -12.7}, "spread_in_decades": 2.3}]}, {"of": "From the adsorbed complex over saddle 1. The molecule can desorb instead, so this doesn't rank gases by how readily they react.", "rates": [{"celsius": 25, "log10_per_second": {"r²SCAN+rVV10": -32.2, "CCSD(T) on a cluster": -37.0, "HSE06-D3(BJ)": -37.6, "rev-vdW-DF2": -30.4, "RPBE": null, "ωB97M-V": -36.3}, "spread_in_decades": 7.2}, {"celsius": 250, "log10_per_second": {"r²SCAN+rVV10": -13.7, "CCSD(T) on a cluster": -16.4, "HSE06-D3(BJ)": -16.8, "rev-vdW-DF2": -12.6, "RPBE": null, "ωB97M-V": -16.0}, "spread_in_decades": 4.2}, {"celsius": 600, "log10_per_second": {"r²SCAN+rVV10": -3.8, "CCSD(T) on a cluster": -5.4, "HSE06-D3(BJ)": -5.7, "rev-vdW-DF2": -3.2, "RPBE": null, "ωB97M-V": -5.2}, "spread_in_decades": 2.5}]}, {"of": "Backwards from the path's end over saddle 1. In rev-vdW-DF2 and RPBE another of the path's rises is larger, so there the step can be slower than this.", "rates": [{"celsius": 25, "log10_per_second": {"r²SCAN+rVV10": -33.2, "CCSD(T) on a cluster": -37.5, "HSE06-D3(BJ)": -36.6, "rev-vdW-DF2": -28.9, "RPBE": -27.2, "ωB97M-V": -36.6}, "spread_in_decades": 8.6}, {"celsius": 250, "log10_per_second": {"r²SCAN+rVV10": -13.2, "CCSD(T) on a cluster": -15.7, "HSE06-D3(BJ)": -15.2, "rev-vdW-DF2": -10.8, "RPBE": -9.8, "ωB97M-V": -15.2}, "spread_in_decades": 4.9}, {"celsius": 600, "log10_per_second": {"r²SCAN+rVV10": -2.5, "CCSD(T) on a cluster": -4.0, "HSE06-D3(BJ)": -3.7, "rev-vdW-DF2": -1.1, "RPBE": -0.5, "ωB97M-V": -3.7}, "spread_in_decades": 2.9}]}]}, "notes": ["A separate search over sites and conformers found no product of this equation alone that lies more than 0.05 eV below this path's."], "states": {"about": "All of these are r²SCAN+rVV10's, unless a key names another method. An atom's number is its place in the cell, and a bonded neighbour is any atom within about 1.3 times the sum of the covalent radii, which at a saddle can be a mere contact. Energies count from the surface before the step, with any arriving gas far away. An imaginary wavenumber is from DFT's curvature along a direction that the optimiser's model gave, so its size is a lower limit. Stiff vibrations are the harmonic ones above 1300 cm⁻¹, of the atoms around the reacting bonds alone. A slab's gap and edges are those of the whole thin slab at its k-points, surface states and underside included, so they aren't the material's own. Where a molecule has no bound empty level, its LUMO is a state of its box. The dipole is the whole cell's, and is positive where its positive end is on top.", "in_order": [{"state": "the surface before the step", "is": "a minimum", "lengths_Å": {"Si81–N85": 1.7}, "stiff_vibrations_per_cm": [3515, 3519, 3543], "bonded_neighbours_Å": {"Si81": "F114 1.60, N85 1.70, N57 1.70, N78 1.71", "N85": "H111 1.01, Si61 1.70, Si81 1.70"}, "bader_charges_e": {"Si81": 3.28, "N85": -2.0}, "gap_eV": {"r²SCAN+rVV10": 5.53, "HSE06-D3(BJ)": 6.44}, "band_edges_from_the_vacuum_eV": {"r²SCAN+rVV10": {"highest_filled": -7.02, "lowest_empty": -1.49}, "HSE06-D3(BJ)": {"highest_filled": -7.77, "lowest_empty": -1.33}}, "dipole_e_Å": 0.0, "angles_deg": {"Si81–N85–Si61": 134}}, {"state": "the arriving gas", "is": "a molecule of CH₃F", "lengths_Å": {"F119–C115": 1.39}, "stiff_vibrations_per_cm": [1481, 1491, 1491, 3025, 3110, 3112], "bonded_neighbours_Å": {"C115": "H117 1.09, H118 1.09, H116 1.09, F119 1.39", "F119": "C115 1.39"}, "bader_charges_e": {"C115": 0.62, "F119": -0.67}, "homo_lumo_gap_eV": {"r²SCAN+rVV10": 8.36, "HSE06-D3(BJ)": 9.09}}, {"state": "the adsorbed complex", "is": "a minimum off the path, the lowest that was found with the gas whole, which may lie at another site", "energy_eV": -0.39, "lengths_Å": {"F119–C115": 1.41, "F119–H108": 1.92, "F119–H112": 2.32}, "bonded_neighbours_Å": {"H108": "O105 0.97", "H112": "N78 1.01", "C115": "H118 1.09, H117 1.09, H116 1.09, F119 1.41", "F119": "C115 1.41"}, "bader_charges_e": {"H108": 0.64, "H112": 0.42, "C115": 0.55, "F119": -0.69, "sum over the atoms from the gas": 0.0}, "gap_eV": {"r²SCAN+rVV10": 5.66, "HSE06-D3(BJ)": 6.57}, "dipole_e_Å": 0.1}, {"state": "the path's start", "is": "a minimum", "energy_eV": -0.35, "lengths_Å": {"Si81–F119": 3.68, "N85–C115": 4.45, "F119–C115": 1.41, "Si81–N85": 1.71}}, {"state": "saddle 1", "is": "a saddle", "energy_eV": 2.2, "lengths_Å": {"Si81–F119": 1.83, "N85–C115": 2.33, "F119–C115": 2.01, "Si81–N85": 1.79}, "angles_deg": {"C115–F119–Si81": 107, "N85–Si81–F119": 82, "F119–C115–N85": 66, "Si81–N85–C115": 96}, "imaginary_wavenumber_per_cm": 513, "stiff_vibrations_per_cm": [1436, 1462, 3125, 3294, 3315, 3482, 3541, 3561], "bonded_neighbours_Å": {"Si81": "F114 1.64, F119 1.83, N78 1.72, N57 1.77, N85 1.79", "N85": "H111 1.02, Si61 1.73, Si81 1.79", "C115": "H116 1.08, H117 1.08, H118 1.08", "F119": "Si81 1.83"}, "bader_charges_e": {"Si81": 3.3, "N85": -1.8, "C115": 0.17, "F119": -0.76, "sum over the atoms from the gas": -0.24}, "gap_eV": {"r²SCAN+rVV10": 2.38, "HSE06-D3(BJ)": 3.36}, "dipole_e_Å": 0.22}, {"state": "intermediate 1", "is": "a minimum", "energy_eV": -0.53, "lengths_Å": {"Si81–F119": 1.66, "N85–C115": 1.51, "F119–C115": 2.57, "Si81–N85": 1.93}, "bonded_neighbours_Å": {"Si81": "F114 1.65, F119 1.66, N78 1.73, N57 1.79, N85 1.93", "N85": "H111 1.03, C115 1.51, Si61 1.81, Si81 1.93", "C115": "H118 1.08, H117 1.09, H116 1.09, N85 1.51", "F119": "Si81 1.66"}, "bader_charges_e": {"Si81": 3.29, "N85": -1.64, "C115": 0.3, "F119": -0.87, "sum over the atoms from the gas": -0.43}, "gap_eV": {"r²SCAN+rVV10": 5.22, "HSE06-D3(BJ)": 6.13}, "dipole_e_Å": -0.05}, {"state": "saddle 2", "is": "a saddle", "energy_eV": -0.44, "lengths_Å": {"Si81–F119": 1.63, "N85–C115": 1.51, "F119–C115": 2.57, "Si81–N85": 2.13}, "angles_deg": {"C115–F119–Si81": 93, "N85–Si81–F119": 80, "F119–C115–N85": 69, "Si81–N85–C115": 117}, "imaginary_wavenumber_per_cm": 59, "bonded_neighbours_Å": {"Si81": "F119 1.63, F114 1.68, N78 1.71, N57 1.74, N85 2.13", "N85": "H111 1.03, C115 1.51, Si61 1.79, Si81 2.13", "C115": "H117 1.08, H118 1.09, H116 1.09, N85 1.51", "F119": "Si81 1.63"}, "bader_charges_e": {"Si81": 3.27, "N85": -1.57, "C115": 0.31, "F119": -0.87, "sum over the atoms from the gas": -0.45}, "gap_eV": {"r²SCAN+rVV10": 5.44, "HSE06-D3(BJ)": 6.38}, "dipole_e_Å": -0.12}, {"state": "the path's end", "is": "a minimum", "energy_eV": -0.62, "lengths_Å": {"Si81–F119": 1.61, "N85–C115": 1.49, "F119–C115": 2.81, "Si81–N85": 2.39}, "bonded_neighbours_Å": {"Si81": "F119 1.61, F114 1.64, N57 1.69, N78 1.71", "N85": "H111 1.02, C115 1.49, Si61 1.75", "C115": "H117 1.09, H118 1.09, H116 1.09, N85 1.49", "F119": "Si81 1.61"}, "bader_charges_e": {"Si81": 3.28, "N85": -1.54, "C115": 0.33, "F119": -0.88, "sum over the atoms from the gas": -0.47}, "gap_eV": {"r²SCAN+rVV10": 5.52, "HSE06-D3(BJ)": 6.43}, "dipole_e_Å": -0.06}]}, "structures": {"about": "Positions in Å of the reacting groups and the atoms that hold them, with the vacuum along +z. The minima and saddles are r²SCAN+rVV10's. The slab is periodic in its plane, so two bonded atoms may be printed a cell apart.", "the path's start": "N57 5.16 11.15 11.54; Si61 7.47 14.08 11.85; N78 3.76 13.28 12.52; Si81 5.12 12.30 12.79; N85 6.50 13.27 13.00; H111 7.01 13.08 13.86; F114 5.03 11.46 14.16; C115 4.07 15.88 15.66; H116 4.92 16.17 15.05; H117 4.36 15.76 16.70; H118 3.26 16.60 15.56; F119 3.60 14.63 15.21", "saddle 1": "N57 5.24 11.36 11.51; Si61 7.44 14.03 11.84; N78 3.68 13.19 12.58; Si81 5.04 12.24 13.03; N85 6.56 13.18 13.06; H111 7.23 12.69 13.64; F114 5.04 10.83 13.87; C115 5.92 14.66 14.74; H116 6.98 14.79 14.66; H117 5.53 14.55 15.74; H118 5.31 15.19 14.02; F119 4.87 12.95 14.70", "saddle 2": "N57 5.39 11.37 11.59; Si61 7.49 14.06 11.80; N78 3.72 13.27 12.57; Si81 4.85 12.10 13.09; N85 6.73 13.11 13.10; H111 7.27 12.24 13.06; F114 4.12 10.66 13.53; C115 7.13 13.78 14.40; H116 8.15 14.18 14.34; H117 7.08 13.05 15.20; H118 6.44 14.59 14.61; F119 4.97 12.42 14.68", "the path's end": "N57 5.45 11.34 11.60; Si61 7.48 14.19 11.82; N78 3.66 13.22 12.65; Si81 4.74 11.94 13.01; N85 6.54 13.51 13.12; H111 7.10 12.72 13.45; F114 3.72 10.70 13.35; C115 6.36 14.41 14.30; H116 7.29 14.92 14.58; H117 6.02 13.82 15.15; H118 5.62 15.17 14.08; F119 5.41 11.77 14.46"}, "run_times": ["relaxations with the learned potential PET-MAD and D3(BJ) (114 atoms): 102 s on 8 vCPUs (Intel Xeon).", "r²SCAN+rVV10 relaxation, with the learned potential PET-MAD choosing the steps, 11 runs (114 to 119 atoms): 35 to 188 s each on 16 vCPUs (AMD EPYC, AMD EPYC 9755, Intel Xeon).", "r²SCAN+rVV10 single point, with a search for lower electronic states, 16 runs (114 to 119 atoms): 57 to 193 s each on 16 vCPUs (AMD EPYC, Intel Xeon, Intel Xeon 6975P-C).", "search for the lowest product with the learned potential PET-MAD and D3(BJ) (119 atoms): 450 s on 16 vCPUs (AMD EPYC).", "search for the step's paths with the learned potential PET-MAD and D3(BJ) (119 atoms): 6,035 s on 16 vCPUs (AMD EPYC).", "starts for a second search with the learned potential PET-MAD and D3(BJ) (119 atoms): 418 s on 8 vCPUs (Intel Xeon).", "searches for saddles and their ends with a learned potential, and not DFT (119 atoms): 100 s on one shared H100.", "single points on a second search's paths with the learned potential PET-MAD and D3(BJ) (119 atoms): 133 s on 4 vCPUs (Intel Xeon).", "r²SCAN+rVV10 relaxation of a molecule in the DFT code, with the learned potential PET-MAD choosing the steps (5 atoms): 12 s on 8 vCPUs (AMD EPYC).", "r²SCAN+rVV10 single point of a molecule in the DFT code, with a search for lower electronic states (5 atoms): 22 s on 8 vCPUs (AMD EPYC).", "r²SCAN+rVV10 search for saddles and their ends in the DFT code, with the learned potential PET-MAD choosing the steps (119 atoms): 2,163 s on 16 vCPUs (AMD EPYC).", "first guesses at the step's saddles with the learned potential PET-MAD and D3(BJ) (119 atoms): 584 s on 16 vCPUs (AMD EPYC).", "relaxations with a learned potential, and not DFT (119 atoms): 49 s on one shared H100.", "checks of the proposed structures with the learned potential PET-MAD and D3(BJ) (119 atoms): 38 s on 8 vCPUs (AMD EPYC).", "rev-vdW-DF2 single point of a molecule in the DFT code, with a search for lower electronic states (5 atoms): 15 s on 8 vCPUs (AMD EPYC).", "RPBE single point of a molecule in the DFT code, with a search for lower electronic states (5 atoms): 9 s on 8 vCPUs (AMD EPYC).", "HSE06-D3(BJ) single point of a molecule in the DFT code, with a search for lower electronic states (5 atoms): 16 s on 8 vCPUs (AMD EPYC).", "ωB97M-V single point of a molecule in the DFT code, with a search for lower electronic states (5 atoms): 39 s on 8 vCPUs (AMD EPYC).", "rev-vdW-DF2 single point, with a search for lower electronic states (114 atoms): 70 s on 16 vCPUs (Intel Xeon 6975P-C).", "RPBE single point, with a search for lower electronic states (114 atoms): 26 s on 16 vCPUs (AMD EPYC).", "HSE06-D3(BJ) single point, with a search for lower electronic states (114 atoms): 155 s on 16 vCPUs (AMD EPYC).", "ωB97M-V single point, with a search for lower electronic states (114 atoms): 683 s on 16 vCPUs (Intel Xeon).", "rev-vdW-DF2 single points on 5 structures in the DFT code, with a search for lower electronic states (119 atoms): 580 s on 16 vCPUs (Intel Xeon).", "RPBE single points on 5 structures in the DFT code, with a search for lower electronic states (119 atoms): 286 s on 16 vCPUs (Intel Xeon).", "HSE06-D3(BJ) single points on 5 structures in the DFT code, with a search for lower electronic states (119 atoms): 1,301 s on 16 vCPUs (Intel Xeon).", "ωB97M-V single points on 5 structures in the DFT code, with a search for lower electronic states (119 atoms): 4,696 s on 16 vCPUs (Intel Xeon).", "r²SCAN+rVV10 force constants by finite differences in the DFT code, 6 runs (114 to 119 atoms): 992 to 2,073 s each on 16 vCPUs (AMD EPYC 9755, Intel Xeon, Intel Xeon 6975P-C).", "r²SCAN+rVV10 force constants by finite differences in the DFT code (5 atoms): 70 s on 8 vCPUs (AMD EPYC).", "single points of a molecule or a capped cluster in HSE06-D3(BJ), ωB97M-V, r²SCAN+rVV10, in a triple-zeta basis, in the DFT code, 7 runs (5 to 19 atoms): 3 to 39 s each on 8 vCPUs (AMD EPYC, Intel Xeon).", "CCSD(T) of a molecule or a capped cluster in a triple-zeta basis, with MP2 in a quadruple-zeta one, in the DFT code, 6 runs (14 to 19 atoms): 29 to 252 s each on 16 vCPUs (AMD EPYC, AMD EPYC 9755, Intel Xeon).", "CCSD(T) of a molecule or a capped cluster in a triple-zeta basis, with MP2 in a quadruple-zeta one, in the DFT code (5 atoms): 6 s on 8 vCPUs (AMD EPYC)."]}